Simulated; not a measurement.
{"formula": "C13H13NOS", "space_group": "Pc", "property": "band gap", "method": {"name": "HSE06, without phonons or spin–orbit coupling, but for the values that name the coupling", "program": "dft", "known_error": "In our tests on crystals of molecules or rare-gas atoms, HSE06's gap was 2 to 4.6 eV narrower than our G₀W₀'s and 3.8 narrower than one measured band gap, though 0.3 above one edge of absorption."}, "values": {"band_gap_eV": 4.33, "gap_type": "direct", "valence_top_at": "Γ", "conduction_bottom_at": "Γ", "least_direct_gap_eV": 4.33, "band_gap_with_spin_orbit_eV": 4.33}, "structure": {"cell": {"a": 13.674, "b": 5.119, "c": 8.066, "beta": 106.2}, "sites": [["C", "2a", 0, 0.03, 0], ["C", "2a", 0.0038, 0.4126, 0.8306], ["C", "2a", 0.1026, 0.0599, 0.0842], ["C", "2a", 0.1067, 0.4437, 0.9135], ["C", "2a", 0.1568, 0.2673, 0.0407], ["C", "2a", 0.4378, 0.1964, 0.5996], ["C", "2a", 0.4874, 0.4152, 0.559], ["C", "2a", 0.4893, 0.0295, 0.732], ["C", "2a", 0.5879, 0.4641, 0.6502], ["C", "2a", 0.5896, 0.0798, 0.8223], ["C", "2a", 0.6401, 0.2976, 0.7822], ["C", "2a", 0.8384, 0.1685, 0.7846], ["C", "2a", 0.9493, 0.2037, 0.8717], ["H", "2a", 0.1406, 0.0794, 0.6827], ["H", "2a", 0.148, 0.392, 0.3813], ["H", "2a", 0.2828, 0.2513, 0.2481], ["H", "2a", 0.2902, 0.466, 0.0968], ["H", "2a", 0.3149, -0.0173, 0.5471], ["H", "2a", 0.4477, 0.4534, 0.9564], ["H", "2a", 0.4516, 0.1414, 0.2634], ["H", "2a", 0.6264, 0.3655, 0.1197], ["H", "2a", 0.6289, 0.0516, 0.4251], ["H", "2a", 0.8151, 0.035, 0.2886], ["H", "2a", 0.8178, 0.2361, 0.651], ["H", "2a", 0.9588, 0.134, 0.5326], ["H", "2a", 0.9658, 0.4471, 0.2326], ["O", "2a", 0.3392, 0.1523, 0.5085], ["N", "2a", 0.2629, 0.2886, 0.1189], ["S", "2a", 0.767, 0.3671, 0.9015]], "relaxed_in": "r²SCAN+rVV10", "starting_structure": "a measured one from the Crystallography Open Database"}, "ground_state": {"method": "r²SCAN+rVV10", "program": "dft", "energy_above_hull_meV_per_atom": 157, "band_gap_eV": 3.36, "magnetic_order": "none"}, "notes_on_the_results": {"notes": ["Spin–orbit coupling doesn't change the gap in r²SCAN on this structure, and so is taken not to change HSE06's."]}, "run_times": {"this_property": ["HSE06 single point with band energies (58 atoms, 12 k-points, bands at 8 k-points): 55 s on 16 vCPUs (Intel Xeon).", "r²SCAN single point, 2 runs (58 atoms): 10 s (18 k-points) and 31 s (80 k-points) on 16 vCPUs (Intel Xeon).", "r²SCAN single point with band energies, 2 runs (58 atoms, 18 k-points): 15 s (bands at 21 k-points) and 38 s (bands at 54 k-points) on 16 vCPUs (Intel Xeon).", "r²SCAN+SOC single point with band energies (58 atoms, 18 k-points, with a search for the band edges over many further k-points): 2.4 min on 16 vCPUs (Intel Xeon).", "Together these used 79 vCPU-minutes.", "Of these, the runs added for a study of the band edges with spin–orbit coupling (methods run: r²SCAN, r²SCAN+SOC) used 64 vCPU-minutes.", "A calculation may also rest on runs that weren't added for it."]}}